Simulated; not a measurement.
{"formula": "BaSc2Te4", "space_group": "Pnma", "property": "point defect", "of": {"defect": "Sc vacancy", "site": ["Sc", "4c", 0.0561, 0.25, 0.3904]}, "method": {"name": "r²SCAN+rVV10 supercell at one k-point, searched from several starting structures in PBEsol, corrected for its size, and set against HSE06's band edges", "program": "VASP 6.6.1, with our DFT code for the band edges and the permittivity, and pydefect 0.10.1 for the correction", "known_error": "This sort of defect wasn't checked systematically, but donors' levels deeper than 0.1 eV were 0.4 eV from measured ones on average, and anion vacancies' 0.6 eV, and localised holes were up to 0.8 eV too deep; formation energies were 0.5 eV off for Schottky and Frenkel pairs, nearly all in halides, and a like calculation of neutral oxygen vacancies was 0.8 eV off."}, "notes": ["Charges from +1 to −3 were calculated, in a supercell of 84 atoms whose images lie 12.9 Å apart. There, at one mean-value k-point, away from Γ, VASP relaxed 32 defect structures with PBEsol, and then, with r²SCAN+rVV10, the best at each charge that the defect held. A relaxation stops, often at its first step in the second functional, once it is predicted to gain under 4 meV more in the first or 8 meV in the second, and that gain is counted. One that runs out of steps may have up to 50 meV left. The size correction (after Kumagai and Oba) uses a static permittivity of 16 to 20 by axis. Of two sites it is on the one that is lowest at a charge of −3, by 0.26 eV in PBEsol. Its other charges were started only there, and on another site its levels may differ.", "At a charge of −1 or above, the vacancy's holes can bond the anions around it in many ways. So further starting structures brought those anions together, or moved one towards the empty site. The most promising new structures, if any, were also relaxed in r²SCAN+rVV10, and count where it finds them clearly lower. A still lower one isn't ruled out.", "The remaining notes are on the crystal's structure and ground state.", "Without spin–orbit coupling, a narrow gap in r²SCAN+rVV10 of a compound of Sb, Te, Hg or Tl can be too wide as well as too narrow.", "With spin–orbit coupling a gap in r²SCAN+rVV10 is usually too narrow, so it needn't be nearer the real one than the gap without."], "caution": "Some of these results are doubtful; see the notes after them.", "structure": {"cell": {"a": 13.349, "b": 4.284, "c": 15.595}, "sites": [["Ba", "4c", 0.2374, 0.25, 0.1718], ["Sc", "4c", 0.0561, 0.25, 0.3904], ["Sc", "4c", 0.0804, 0.25, 0.9035], ["Te", "4c", 0.0882, 0.25, 0.5738], ["Te", "4c", 0.297, 0.25, 0.8502], ["Te", "4c", 0.3781, 0.25, 0.5264], ["Te", "4c", 0.4716, 0.25, 0.2845]], "relaxed_in": "r²SCAN+rVV10", "starting_structure": "a calculated one from the Materials Project"}, "values": {"host_band_gap_eV": 1.04, "stable_charges": [1, -1, -2, -3], "further_charges_may_be_stable": true, "transition_levels": [{"charges": "+1/-1", "above_valence_band_eV": 0.13, "below_conduction_band_eV": 0.91}, {"charges": "-1/-2", "above_valence_band_eV": 0.27, "below_conduction_band_eV": 0.77}, {"charges": "-2/-3", "above_valence_band_eV": 0.39, "below_conduction_band_eV": 0.65}], "formation_energy_with_fermi_level_at_valence_band_top_eV": {"+1": 1.89, "-1": 2.15, "-2": 2.42, "-3": 2.81}, "formation_energy_with_fermi_level_in_mid_gap_eV": 1.25, "growth_for_these_energies": {"favours_the_defect": "most", "chemical_potentials_from_elements_at_0_K_eV": {"Sc": -3.66}, "in_equilibrium_with": ["elemental Te", "solid BaTe₃ from the Materials Project"]}, "opposite_growth": {"chemical_potentials_from_elements_at_0_K_eV": {"Sc": -1.01}, "in_equilibrium_with": ["solid BaTe from the Materials Project", "solid Sc₅Te₆ (structure by analogy)"], "adds_to_formation_energy_eV": 2.65}, "unpaired_electrons": {"+1": 0, "-1": 0, "-2": 1, "-3": 0}}, "ground_state": {"method": "r²SCAN+rVV10", "program": "our DFT code", "energy_above_hull_meV_per_atom": 0, "magnetic_order": "none"}, "notes_on_the_results": {"notes": ["Aligned by the mean electrostatic potential, HSE06's valence-band top lies 0.18 eV below r²SCAN+rVV10's, and its conduction-band bottom 0.20 eV above r²SCAN+rVV10's, whose gap is 0.65 eV with the supercell's settings. These values leave out spin–orbit coupling, which narrows the ground state's gap by 0.22 eV. Unless it is said below, a deep level stays put while those edges move, so its depth changes by that edge's shift.", "The level (+1/−1) is where those two charges cross, but the charge 0 may be stable between them, since its hole might trap itself in so polar a crystal, and no distortion that would trap it was calculated. The charge of +1 may not be stable at all, since the state at a charge of 0 may lie lower. At the level (−2/−3) the hole is localised on a pair of Te that were 3.94 Å apart, though it is at the point of spreading. Its energy is taken from the orbital that it empties, in the distorted cell with that orbital filled, since r²SCAN would spread it out, and moves with the valence-band top from r²SCAN to HSE06. In our tests holes that spread this far over their neighbours came out 0.2 to 0.3 eV too deep in a cell of the usual size.", "At a charge of −3, its 6 nearest Te (at first 2.89 to 2.97 Å away) move about 0.05 Å outwards. At a charge of −1, its 6 nearest Te (at first 2.89 to 2.97 Å away) move by up to 0.2 Å outwards and 0.5 Å inwards, and two Te have formed a bond of 2.83 Å. At a charge of +1, one Te atom nearby moves 2.3 Å, into the empty site, and then has 4 Te at 3.01 Å. At a charge of −2 the defect has the localised hole. It is shared by two Te, which close from 3.94 to 3.66 Å and hold 30% and 23% of its orbital.", "The following capture's numbers are only for information, and aren't settled, since the carrier is loosely trapped, and in GaN such a one's emission came out 0.8 eV too low. At a charge of −2 the defect can capture an electron from the conduction-band bottom, which frees 0.65 eV. The atoms then move, by 3.4 amu^½ Å in mass-weighted distance, and give 0.27 eV to phonons, so the emission peaks at 0.37 eV. Of that relaxation, 0.07 eV is the correction for the cell's size, mostly for the ions' polarisation beyond it. The motion and its forces are only those within the cell. By the forces that set off that motion, the phonons' mean energy is 18 meV, and so the Huang–Rhys factor is 15. That makes the band 0.16 eV wide at half its height in the cold, and 0.28 eV at 300 K. The two states' parabolas cross 0.13 eV up, which is the classical barrier to capture without light. Any error in HSE06's gap passes into these energies.", "These further numbers aren't settled. With a calculated band mass of 0.45 free-electron masses, a hydrogen-like model would bind the hole at a charge of 0 by roughly 0.019 eV.", "With the Fermi level less than 0.10 eV below the conduction-band bottom its energy is below zero, so it would form until it had pushed the Fermi level back.", "The charge −2 is stable by only 0.06 eV, which is within this method's error, so it may not be stable at all. At a charge of +1 it has in effect become Te on Sc's site beside a vacancy of Te. No barrier to that change was calculated, so a plain vacancy may persist, with other levels. Only the nearest neighbours are listed, so longer bonds may be left out.", "The remaining notes are on the crystal's structure and ground state.", "The ground state's band edges weren't searched for again with spin–orbit coupling, so its gap with that may be too wide."]}, "run_times": {"this_property": ["Our DFT code, r²SCAN single point, 2 runs (28 atoms): 23 s (12 k-points) and 91 s (60 k-points) on 4 vCPUs (Intel Xeon).", "Our DFT code, r²SCAN single point with band energies (28 atoms, 24 k-points, bands at 63 k-points): 4 s on one H100 GPU.", "Our DFT code, r²SCAN single point with band energies (28 atoms, 24 k-points, bands at 4 k-points): 67 s on 4 vCPUs (Intel Xeon Platinum 8375C).", "Our DFT code, HSE06 single point with band energies (28 atoms, 10 k-points, bands at 1 k-point): 4.8 min on 32 vCPUs (AMD EPYC).", "Our DFT code, r²SCAN single point with band energies (28 atoms, 24 k-points, bands at 4 k-points): 16 s on 16 vCPUs (AMD EPYC).", "Our DFT code, r²SCAN DFPT Γ-point phonons, permittivity and Born charges with their ground state (28 atoms, 60 k-points, further k-points of its own for the field's response): 9.6 min on 16 vCPUs (AMD EPYC).", "pydefect, finite-size charge corrections, 37 runs: 2 to 4 s each on 4 vCPUs, summing to 86 s.", "Its runs, timed or not, include those on the perfect crystal, and any on an element, but not those behind its hull of competing phases."]}}